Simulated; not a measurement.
{"formula": "Cs2RbZnF6", "space_group": "Fm-3m", "property": "magnetocrystalline anisotropy and orbital moments", "method": {"name": "r²SCAN with spin–orbit coupling, by second variation with a local stand-in for r²SCAN's exchange–correlation kernel in the spins' response", "program": "dft", "known_error": "On 20 ferromagnetic metals in our tests, given their measured structures and orders, it had the measured easy direction for 15 and the anisotropy constant within a factor of two for 10, but another order can reverse its sign."}, "notes": ["These values belong to the calculated collinear order, which may well not be the real one, and another order would have others.", "The finest k-mesh has 216 points, with 112 empty bands and a smearing of 0.1 eV.", "By its cubic symmetry the crystal has no anisotropy of second order.", "The remaining notes are on the crystal's structure and ground state.", "Without a U, r²SCAN can turn an insulating oxide or halide with moments into a metal.", "r²SCAN can give a metal moments that are too large, or that the real one lacks, and can choose the wrong order."], "caution": "The crystal's structure or ground state is in some doubt; see the notes after the results.", "values": {"anisotropy_constant_MJ_per_m3": null}, "structure": {"cell": {"a": 9.166}, "sites": [["Cs", "8c", 0.25, 0.25, 0.25], ["Rb", "4a", 0, 0, 0], ["Zn", "4b", 0.5, 0.5, 0.5], ["F", "24e", 0.2879, 0, 0]], "relaxed_in": "r²SCAN", "starting_structure": "a calculated one from the Alexandria database"}, "ground_state": {"method": "r²SCAN", "program": "dft", "energy_above_hull_meV_per_atom": 0, "magnetic_order": "ferromagnetic", "kind_of_order_is_decided_in_this_method": false}, "notes_on_the_results": {"notes": ["None of the figures below is given as a value, since it is an oxide or a halide that comes out as a metal, which is often false and then spoils the anisotropy.", "Spin–orbit coupling is added to the collinear state by second variation. In r²SCAN the spin moments within atomic spheres are Zn 0.27, F 0.12 μB. The net spin moment gives μ₀M = 0.06 T.", "Orbital moments within atomic spheres, in second variation, with the spins along a, and positive where parallel to the atom's spin: Zn 0.021 μB.", "The remaining notes are on the crystal's structure and ground state.", "The magnetic order is undecided, since the lowest states are too close to rank with confidence.", "The Zn ions lie on a symmetry axis and, by a rough count from the net moment, may have their d level partly filled. Uniform strains that split it led to no clearly lower state, but no run started from a Jahn–Teller distortion that alternates from ion to ion. So r²SCAN could have missed a gap that needs such a distortion, or an order of the orbitals or charges."]}, "run_times": {"this_property": ["r²SCAN single point with force-theorem magnetic anisotropy (10 atoms, 6×6×6 k-mesh, spin-polarised): 55 s on 4 vCPUs (Intel Xeon)."]}}